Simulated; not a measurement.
{"formula": "Zr2Nb3Si4", "space_group": "P2_1/c", "property": "Bader charges", "method": {"name": "r²SCAN, with Bader's analysis of the density", "program": "our DFT code", "known_error": "In our tests on over 100 crystals, our DFT code's and VASP's mean charges of an element differed by 0.01 e in the median, and by about 0.3 e at most, in perchlorates, where our DFT code's match a calculation with all the electrons."}, "notes": ["Sites are numbered by element in the order of the structure's list, and are given only where an element's atoms differ by 0.05 e or more.", "A Bader charge is not an oxidation state: in a salt it's usually smaller, and in an alloy it also counts how the atoms share the space.", "Our own script averages the atoms' charges, and gives any maximum of the density on a bond between two like atoms of a non-metal or metalloid to those atoms.", "Electrons between the atoms, as in an electride, count as an atom's unless the density has a maximum there."], "values": {"mean_charges_e": {"Zr": 1.45, "Nb": 0.77, "Si": -1.3}, "charges_of_unlike_sites_e": {"Si1": -1.26, "Si2": -1.34}, "mean_basin_volumes_Å3": {"Zr": 14.6, "Nb": 15.1, "Si": 18.9}}, "structure": {"cell": {"a": 6.877, "b": 6.877, "c": 6.724, "beta": 109.2}, "sites": [["Zr", "4e", 0.3101, 0.1717, 0.4364], ["Nb", "2a", 0, 0, 0], ["Nb", "4e", 0.2485, 0.6771, 0.2535], ["Si", "4e", 0.0086, 0.1252, 0.6284], ["Si", "4e", 0.4241, 0.5347, 0.643]], "relaxed_in": "r²SCAN", "starting_structure": "a calculated one from the Alexandria database"}, "ground_state": {"method": "r²SCAN", "program": "our DFT code", "energy_above_hull_meV_per_atom": 0, "magnetic_order": "none"}, "run_times": {"this_property": ["Our DFT code, r²SCAN single point with Bader charges (18 atoms, 280 k-points): 23 s on 16 vCPUs (AMD EPYC)."]}}